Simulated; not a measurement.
{"what": "The passage of one Ar atom from the gas through monolayer h-BN with a six-atom hole (one ring) whose 6 rim atoms each carry one H.", "series": ["Gases through monolayer h-BN with a six-atom hole (one ring) whose 6 rim atoms each carry one H (the gas changes)", "Ar through openings in monolayer h-BN (the opening changes)", "Ar through sheets with a six-atom hole (one ring) whose 6 rim atoms each carry one H (the sheet changes)"], "method": "Plane-wave PAW DFT in VASP 6.6.1, with Gaussian smearing of 0.01 eV, and a correction of the energy for the cell's dipole. Structures, and every value that names no other method, are from r²SCAN+rVV10 on Γ alone, at its own lattice constant. Structures, paths and vibrations are on quicker settings (450 eV, coarser grids and softer datasets), and the values under energies are single points at 500 eV. At each minimum and top the next lower total moment was tried too. So was the next higher, if the free guest and the empty sheet have that much, if moments were opposed, or if the gap for turning a spin was under 1.2 eV. Where a low-lying state had two or more unpaired electrons on separate atoms, one start with those opposed was tried as well. The values of HSE06+D3(BJ), rev-vdW-DF2, RPBE+D3(0) are single points at those structures, from r²SCAN+rVV10's lowest spin state and any of another total within 0.4 eV, and not their own minima or saddles. D3 is added by the library dftd3, with no three-body term. The periodic cell is neutral, with one guest, and the sheet free-standing, with no substrate or field. Spin is collinear, with no spin–orbit coupling. Energies are static, with no zero-point or thermal terms, except where they say so.", "search": "The learned potential PET-MAD-S 1.6 proposed the structures. It relaxed the gas from 36 random places and turns within the sheet, each at a fixed height and within 3.1 Å of the defect's middle, and from ten above it. From 4 of the lowest of those in which the gas and the sheet stayed whole, it pulled the gas out to both sides, which gave 4 whole ways through. r²SCAN+rVV10 followed the lowest 2 unlike ones from end to end, by our own optimiser: each image was relaxed across the path, with a spring to its proposed place, and the saddles of any highest humps were then converged with no spring. A saddle's order was tested only in the gas's own vibrations. Minima were relaxed in r²SCAN+rVV10 with every atom free and the cell fixed. No way was tried on which the gas comes out in pieces or changes atoms with the sheet, and reactions weren't searched for, so a lower route or minimum may exist.", "lab_check": "This kind missed four of its five marks against measurements, in r²SCAN+rVV10, one of them only for want of two rates. The barriers out of bilayer silica's cage for Ar, Kr and Xe are 1% under, 11% over and 22% over those that we infer from release temperatures on Ru (Zhong et al., Adv. Funct. Mater. 29, 1806583), so their rise from Ar to Xe is 57% too steep. Ten wells on graphene are 19% deeper in all than values scaled from graphite's, and neon's twice as deep. Three wells' heights are within 4%. Of twelve measured limits on rates through perfect sheets, ten are met, and for two we have no rate. We found no measured barrier for a known vacancy, boundary or hole, so those are unchecked.", "known_errors": "The search can miss a lower path or minimum. Eight random cases were searched again, harder and from another seed: seven gave the same within 2 meV, and one a top 16% higher. In cells 1.8 times as large, three cases on graphene and h-BN had tops and wells within 7%. The other functionals are at the main one's lattice constant, so part of their spread is strain. In graphene and h-BN, RPBE gains about 0.8 eV for each Å by which the sheet's bonds lengthen in all, which can be most of a low barrier, and rev-vdW-DF2 a third of that. On the chalcogenides that turns the relaxations' noise into up to 0.01 eV, or all of helium's well. ", "definitions": "Energies count from the free, relaxed gas and the empty sheet, unless they say otherwise. The path runs from above the sheet to below it. A height is that of the gas's centre of mass over the sheet's middle plane, as that lies about the opening. A well is a minimum in which the gas is whole, and none of its atoms lies within 1.2 times their covalent radii's sum of one of the sheet's. A minimum that fails that test counts as bonded, but for a noble gas's. The energy that is simply called the well's is that of the lowest before the path's first hump, or where the faces are alike, of any deeper one after its last, whose mirror image would come first. One within the opening is any between the first and last humps, and can lie outside the sheet. The contacts are the shortest, and the tightest for the atoms' covalent radii, and needn't be whole shells. An element's widening is the mean move, away from the gas and within the sheet's plane, of its atom that is nearest to the gas and any up to 0.3 Å further.", "empty_sheet": {"cell": "B33N33H6", "lattice_constant_A": 2.498, "faces_are_alike": true, "widest_straight_channel_radius_to_the_nuclei_A": 1.72, "buckling_A": 0.01, "cell_moment_muB": 0, "gap_between_the_cells_levels_at_Γ_eV": {"r²SCAN+rVV10": 4.93, "HSE06+D3(BJ)": 5.62}, "about": "It was relaxed from the lowest form that an earlier search, in our DFT code, had found from starts near the plain cut. One whose atoms have hopped to other sites could be lower.", "largest_move_as_the_opening_relaxed_A": 0.17}, "free_gas": {"moment_muB": 0}, "energies": {"top_over_the_free_gas_eV": {"r²SCAN+rVV10": 1.65, "HSE06+D3(BJ)": 1.79, "rev-vdW-DF2": 1.55, "RPBE+D3(0)": 1.45}, "well_over_the_free_gas_eV": {"r²SCAN+rVV10": -0.11, "HSE06+D3(BJ)": -0.092, "rev-vdW-DF2": -0.096, "RPBE+D3(0)": -0.097}, "top_over_the_well_eV": {"r²SCAN+rVV10": 1.76, "HSE06+D3(BJ)": 1.88, "rev-vdW-DF2": 1.64, "RPBE+D3(0)": 1.55}}, "agreement": {"top_over_the_free_gas": "The 4 functionals span 0.34 eV (21% of r²SCAN+rVV10's value), and agree on the sign.", "well_over_the_free_gas": "The 4 functionals span 0.018 eV (16% of r²SCAN+rVV10's value), and agree on the sign.", "note": "At the top the sheet's bonds are 0.48 Å longer in all than when it is empty. By a fit across our cases, that alone lowers RPBE+D3(0)'s value by about 0.4 eV, as the sheet isn't at its own lattice constant, so the spread here isn't that of the fully relaxed methods."}, "the_gas's_vibrations_per_cm": {"about": "Harmonic, with the sheet held still, and negative where imaginary. Those under about 100 are within the noise.", "at_the_top": [200, 214], "along_the_path": -79}, "what_zero_point_energy_would_add_to_the_top_eV": 0.026, "rates": {"about": "Passages a second through one opening, from the gas at 1 bar, by harmonic transition-state theory with no tunnelling: the prefactor times exp(−top/kT). The prefactor has the ideal gas's free energy, and its vibrations and zero-point energy, free and at the top, with the sheet held still and soft or imaginary modes taken as at least 50 cm⁻¹. It counts one saddle, however many alike there are, and assumes that the opening is empty, so it's rough, by a factor of ten or more. A method whose rate would exceed that at which the gas arrives at the channel is left out.", "at_25_C": {"the_gas's_entropy_J_per_mol_K": 155, "log10_of_arrivals_per_s": 8.4, "log10_of_the_prefactor_per_s": 5.8, "log10_of_the_rate_per_s": {"r²SCAN+rVV10": -22.1, "HSE06+D3(BJ)": -24.5, "rev-vdW-DF2": -20.4, "RPBE+D3(0)": -18.8}, "spread_in_decades": 5.7}, "at_400_C": {"the_gas's_entropy_J_per_mol_K": 172, "log10_of_arrivals_per_s": 8.2, "log10_of_the_prefactor_per_s": 6.0, "log10_of_the_rate_per_s": {"r²SCAN+rVV10": -6.4, "HSE06+D3(BJ)": -7.4, "rev-vdW-DF2": -5.6, "RPBE+D3(0)": -4.9}, "spread_in_decades": 2.5}}, "well_before_the_top": {"height_A": 2.6, "from_the_axis_A": 0.26, "closest_contacts_A": ["Ar to H 3.19", "Ar to H 3.22", "Ar to H 3.22", "Ar to H 3.22", "Ar to H 3.24", "Ar to H 3.29"], "bader_charge_e": 0.0, "largest_move_of_a_sheet_atom_A": 0.21, "cell_moment_muB": 0, "gap_between_the_cells_levels_at_Γ_eV": {"r²SCAN+rVV10": 4.97, "HSE06+D3(BJ)": 5.67}}, "top_of_the_path": {"height_A": -0.15, "from_the_axis_A": 0.06, "closest_contacts_A": ["Ar to H 2.14", "Ar to H 2.14", "Ar to H 2.30", "Ar to H 2.38", "Ar to H 2.39", "Ar to H 2.52"], "bader_charge_e": -0.01, "widening_A": {"H": 0.18}, "largest_move_of_a_sheet_atom_A": 1.47, "cell_moment_muB": 0, "gap_between_the_cells_levels_at_Γ_eV": {"r²SCAN+rVV10": 4.96, "HSE06+D3(BJ)": 5.64}, "energy_of_deforming_the_sheet_alone_eV": 0.91}, "path": {"about": "In r²SCAN+rVV10 on the quicker settings, with the smearing's entropy. Here energies count from the first image, in which the gas is already near the sheet, at about -0.09 eV from the free gas. The images include the saddles that were climbed. The others are only roughly relaxed, on springs, and can lie a few per cent over those. Of two humps that mirror each other only one was climbed.", "images_height_A": [3.01, 2.48, 1.97, 1.47, 0.97, 0.51, -0.15, -0.75, -1.12, -1.63, -2.17, -2.49, -3.01], "images_eV": [0.0, -0.01, 0.06, 0.32, 0.78, 1.29, 1.7, 1.34, 0.66, 0.2, 0.01, -0.02, 0.0], "saddles": [{"height_A": -0.15, "eV": 1.7}], "other_paths_tops_eV": [2.15]}, "structures": {"about": "Cartesian positions in Å, from r²SCAN+rVV10, of the guest and then of 24 of the sheet's atoms about its way.", "cell": [[14.99, 0.0, 0.0], [-7.495, 12.982, 0.0], [0.0, 0.0, 14.0]], "empty": ["B -1.25 3.61 0.00", "N 0.00 2.95 0.00", "B 2.50 -2.89 0.00", "N 2.55 -1.47 0.00", "B 2.53 1.46 0.01", "N 3.75 0.73 0.00", "B 1.25 3.61 0.00", "N 2.51 2.88 0.00", "B 3.75 -0.72 0.00", "N -3.75 0.73 0.00", "B -2.50 -2.89 0.00", "N -1.24 -3.61 0.00", "B -3.75 -0.72 0.00", "N -2.55 -1.47 -0.01", "B -2.53 1.46 0.00", "N -2.51 2.88 0.00", "B 0.00 -2.92 0.00", "N 1.24 -3.61 0.00", "H 0.00 -1.72 0.00", "H -1.68 -0.97 -0.01", "H -1.49 0.86 0.00", "H 0.00 1.94 0.00", "H 1.49 0.86 0.01", "H 1.68 -0.97 0.01"], "well_before_the_top": ["Ar -0.18 -0.18 2.57", "B -1.25 3.61 0.02", "N 0.00 2.94 0.05", "B 2.50 -2.89 0.01", "N 2.55 -1.47 0.04", "B 2.53 1.46 0.05", "N 3.75 0.73 0.06", "B 1.25 3.61 0.05", "N 2.51 2.88 0.06", "B 3.75 -0.72 0.05", "N -3.75 0.73 -0.08", "B -2.50 -2.89 -0.10", "N -1.24 -3.61 -0.09", "B -3.75 -0.72 -0.09", "N -2.55 -1.47 -0.14", "B -2.53 1.46 -0.10", "N -2.51 2.88 -0.02", "B 0.00 -2.92 -0.12", "N 1.25 -3.61 -0.04", "H 0.01 -1.73 -0.21", "H -1.68 -0.97 -0.16", "H -1.49 0.87 -0.18", "H 0.00 1.94 0.05", "H 1.49 0.86 0.02", "H 1.68 -0.97 0.04"], "top_of_the_path": ["Ar 0.05 0.03 -0.21", "B -1.26 3.61 0.10", "N -0.03 2.98 0.44", "B 2.50 -2.90 0.09", "N 2.56 -1.51 0.44", "B 2.60 1.50 0.92", "N 3.77 0.72 0.62", "B 1.25 3.63 0.46", "N 2.51 2.91 0.62", "B 3.77 -0.73 0.46", "N -3.78 0.75 -0.53", "B -2.51 -2.92 -0.61", "N -1.24 -3.65 -0.54", "B -3.78 -0.72 -0.61", "N -2.61 -1.51 -0.87", "B -2.60 1.56 -0.70", "N -2.50 2.89 -0.16", "B 0.05 -3.03 -0.70", "N 1.25 -3.61 -0.16", "H 0.14 -2.05 -1.37", "H -1.77 -1.02 -1.14", "H -1.71 1.15 -1.37", "H -0.04 1.99 0.63", "H 1.68 0.97 1.46", "H 1.70 -1.03 0.63"]}, "run_times": ["r²SCAN+rVV10 relaxations of the perfect sheet's unit in VASP, at eight lattice constants (2 atoms): 412 s on 8 vCPUs (AMD EPYC).", "r²SCAN+rVV10 relaxation in VASP, with any trials of other spin states, 7 runs (72 to 73 atoms): 176 to 1,349 s each on 16 vCPUs (AMD EPYC, Intel Xeon).", "a search for resting places and paths, by the learned potential PET-MAD-S 1.6 (73 atoms): 448 s on 8 vCPUs (AMD EPYC).", "r²SCAN+rVV10 relaxation of one image across its path, in VASP, 28 runs (73 atoms): 174 to 571 s each on 16 vCPUs (AMD EPYC, Intel Xeon).", "r²SCAN+rVV10 search for a saddle in VASP, with the guest's vibrations and any trials of other spin states there, 2 runs (73 atoms): 659 to 1,559 s each on 16 vCPUs (AMD EPYC).", "single points in VASP, with any trials of other spin states, by r²SCAN+rVV10, rev-vdW-DF2, RPBE+D3(0), 3 runs (72 to 73 atoms): 350 to 788 s each on 16 vCPUs (AMD EPYC).", "single points in VASP, with any trials of other spin states, by r²SCAN+rVV10, HSE06+D3(BJ), 3 runs (72 to 73 atoms): 238 to 318 s each on 32 vCPUs (AMD EPYC, Intel Xeon).", "single points in VASP, with any trials of other spin states, by r²SCAN+rVV10 (72 atoms): 184 s on 16 vCPUs (AMD EPYC).", "single points in VASP, with any trials of other spin states, by r²SCAN+rVV10, rev-vdW-DF2, RPBE+D3(0) (1 atoms): 133 s on 8 vCPUs (Intel Xeon).", "single points in VASP, with any trials of other spin states, by r²SCAN+rVV10, HSE06+D3(BJ) (1 atoms): 125 s on 8 vCPUs (AMD EPYC).", "single points in VASP, with any trials of other spin states, by r²SCAN+rVV10 (1 atoms): 88 s on 8 vCPUs (AMD EPYC)."]}